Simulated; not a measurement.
{"formula": "Li3TaO4", "space_group": "P2/c", "property": "Seebeck coefficient against doping and temperature", "of": {"carriers": "electrons"}, "method": {"name": "Boltzmann equation at a constant relaxation time, on r²SCAN's bands with spin–orbit coupling", "program": "The DFT code and BoltzTraP2 26.3.1", "known_error": "In our only tests with gaps over 1 eV in r²SCAN, on three oxides and TiCoSb, whose gaps reach 2.2 eV, it fell short of all 14 measured coefficients, typically by a third."}, "notes": ["BoltzTraP2 interpolated the bands from 215 k-points that symmetry leaves distinct, and misses further points near the edges by about 2 meV.", "Each mass is that of one parabolic band with as many electrons and the same conductivity or Seebeck coefficient.", "The values without an axis are for grains of all orientations side by side. In so low a symmetry the axes are the conductivity's principal ones, which are found anew at each doping and temperature.", "While one sign of carrier conducts, the coefficient depends on how the relaxation time changes with energy, and not on its length. The second set of values has scattering in proportion to the density of states, which in doped crystals missed measurements by more, nearly always falling short, and sometimes had the wrong sign.", "Doping only moves the Fermi level in the static crystal's bands, which is crude at 10²¹ per cm³. Phonon drag and polarons are left out, and whether the crystal can be so doped or so heated isn't calculated.", "The remaining notes are on the crystal's structure and ground state.", "A crystal with this formula and space group has been made, but this one began from another, predicted structure, and needn't have the same arrangement of atoms.", "In a wide-gap oxide of Ti, V, Nb, Ta, Mo or W, the gap in r²SCAN is typically 0 to 15% below the measured edge of absorption, by our tests."], "caution": "Some of these results are doubtful; see the notes after them.", "values": {"net_doping_per_cm3": [1e+18, 1e+19, 1e+20, 1e+21], "seebeck_coefficient_microvolt_per_K": {"300 K": [-606, -410, -233, -107], "600 K": [-738, -540, -346, -168], "900 K": [-791, -593, -395, -203]}, "seebeck_coefficient_with_scattering_by_density_of_states_microvolt_per_K": {"300 K": [-500, -304, -122, -35], "600 K": [-626, -428, -236, -81], "900 K": [-700, -502, -306, -126]}, "seebeck_coefficient_by_axis_microvolt_per_K": {"best conducting": {"300 K": [-603, -407, -230, -106], "600 K": [-737, -539, -345, -168], "900 K": [-790, -592, -394, -202]}, "second": {"300 K": [-595, -398, -220, -102], "600 K": [-729, -531, -337, -162], "900 K": [-785, -586, -389, -198]}, "third": {"300 K": [-633, -437, -259, -114], "600 K": [-753, -554, -358, -173], "900 K": [-800, -602, -404, -210]}}, "conductivity_over_relaxation_time_1e18_per_ohm_m_s": {"300 K": [0.016, 0.16, 1.5, 12], "600 K": [0.012, 0.12, 1.2, 10], "900 K": [0.0087, 0.087, 0.86, 7.7]}, "conductivity_over_relaxation_time_by_axis_1e18_per_ohm_m_s": {"best conducting": {"300 K": [0.022, 0.21, 2.0, 16], "600 K": [0.015, 0.15, 1.5, 13], "900 K": [0.011, 0.11, 1.1, 10]}, "second": {"300 K": [0.017, 0.16, 1.5, 11], "600 K": [0.011, 0.11, 1.1, 9.0], "900 K": [0.0079, 0.079, 0.77, 6.9]}, "third": {"300 K": [0.01, 0.1, 1.0, 9.9], "600 K": [0.0088, 0.088, 0.87, 8.0], "900 K": [0.0068, 0.068, 0.68, 6.2]}}, "fermi_level_above_the_conduction_band_bottom_eV": {"300 K": [-0.11, -0.05, 0.02, 0.12], "600 K": [-0.3, -0.18, -0.06, 0.08], "900 K": [-0.52, -0.35, -0.17, 0.03]}, "conductivity_mass_in_electron_masses": {"300 K": [1.8, 1.8, 1.8, 2.3], "600 K": [2.4, 2.4, 2.4, 2.8], "900 K": [3.2, 3.3, 3.3, 3.6]}, "seebeck_mass_in_electron_masses": {"300 K": [2.4, 2.4, 2.7, 3.9], "600 K": [3.3, 3.3, 3.4, 3.6], "900 K": [3.3, 3.3, 3.3, 3.3]}, "highest_power_factor_over_relaxation_time_1e10_W_per_m_K2_s": {"300 K": 14, "600 K": 28, "900 K": 32}, "doping_at_that_power_factor_per_cm3": {"300 K": 8e+20, "600 K": 1e+21, "900 K": 1e+21}, "seebeck_coefficient_at_that_power_factor_microvolt_per_K": {"300 K": -117, "600 K": -168, "900 K": -203}, "gap_of_these_bands_eV": 5.01}, "structure": {"cell": {"a": 5.106, "b": 6.03, "c": 5.107, "beta": 108.66}, "sites": [["Li", "2e", 0, 0.082, 0.25], ["Li", "2e", 0, 0.6318, 0.25], ["Li", "2f", 0.5, 0.8753, 0.25], ["Ta", "2f", 0.5, 0.3444, 0.25], ["O", "4g", 0.2569, 0.1366, 0.019], ["O", "4g", 0.276, 0.3921, 0.4997]], "relaxed_in": "r²SCAN", "starting_structure": "a calculated one from the Open Quantum Materials Database"}, "ground_state": {"method": "r²SCAN", "program": "dft", "energy_above_hull_meV_per_atom": 0, "magnetic_order": "none"}, "notes_on_the_results": {"notes": ["The bands have a gap of 5.01 eV, against a gap of 5.03 eV without spin–orbit coupling.", "Within 0.3 eV of their bottom, the conduction bands have minima at Γ (one valley), at a point near k = (0.42, 0, −0.51) (2 valleys, 0.07 eV higher) and at the zone-boundary point k = (0.5, 0, −0.5) (one valley, 0.09 eV higher). Here k is in the reciprocal axes of the conventional cell. Valleys with a barrier of under 15 meV between them count as one.", "The highest power factor is sought among the dopings of 10¹⁷ to 10²¹ per cm³ that give the coefficient the carriers' own sign, and leave the Fermi level within 0.5 eV of the gap. At 600 and 900 K it is still rising at one of those limits."]}, "run_times": {"this_property": ["r²SCAN+SOC single point with band energies, 2 runs (16 atoms, 60 k-points): 17 s (bands at 87 k-points) and 25 s (bands at 168 k-points) on 16 vCPUs (AMD EPYC).", "BoltzTraP2, band interpolation and Boltzmann transport (16 atoms, 16 bands, 215 irreducible k-points): 8 s on 4 vCPUs (AMD EPYC).", "BoltzTraP2, band interpolation and search for valleys (16 atoms, 16 bands, 215 irreducible k-points): 3 s on 4 vCPUs (AMD EPYC).", "Together these used 12 vCPU-minutes."]}}